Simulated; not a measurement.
{"material": "amorphous Ta₈₇Si₁₃ oxide", "family": "amorphous high-κ oxides", "design": {"base": "Ta", "second": "Si", "second_percent": 13, "third": null, "third_percent": 0, "fourth": null, "fourth_percent": 0, "nitrogen": 0}, "nominal_atomic_percent": {"O": 70.89, "Si": 3.78, "Ta": 25.33}, "method": "One cell of this glass, which learned potentials quenched from the melt and DFT then relaxed. One cell's values scatter about the glass's. Springs kept the hot anions from pairing. So fast a quench leaves more disorder than a real glass has, and the composition may really crystallise or unmix. VASP then calculated the cells in r²SCAN+rVV10 at one k-point, without spin. A cell counts as relaxed if no force is over 0.15 eV/Å. A learned potential proposes how the ions follow a strain or a field, and directions in which it slides are pinned. That can leave one cell's modulus a fifth too high. The moduli are Voigt's averages, an upper bound. Neighbours are counted within 1.32 times the cation's usual distance to its three nearest anions, and their means are over the cations. The mean bond length averages each kind of bond's median. The formation energy is from the elements' crystals and molecules, whose runs had their own cutoff and k-meshes, with no correction. The electrons' responses are plain r²SCAN's. The spectrum is of independent electrons on a finer mesh, with the empty bands raised by HSE06's shift. Tauc's line is fitted where α is 30,000 to 200,000 per cm, and no gap is given where it ends well below the cells' lowest transitions. The index is at 633 nm, from ε∞ in a finite field, with that spectrum's dispersion.", "check_against_measurements": {"summary": "Against measurements on dense films and bulk glasses of oxides and oxynitrides, this method's mean error, and its root-mean-square error in a change, were: density 1% low and 5% (45 cases); Young's modulus 18% low and 21% (29 cases); index 1% high and 3% (34 cases); dielectric constant κ 3% low and 37% (76 cases); Tauc gap 13% low and 23% (31 cases, and 1 with no value). Over amorphous materials of all sorts, they were 1% high and 2% for 50 bond lengths, and 1% high and 13% for 53 coordination numbers. No formation energy or thermal conductivity was compared.", "properties": {"density": {"bar": "met", "least_change_taken_as_resolved": "12%"}, "Young's modulus": {"bar": "missed, with an error in a change of 21% (23% among films), against a bar of 11% and 64% for predicting no change", "least_change_taken_as_resolved": "26%"}, "refractive index": {"bar": "missed, with an error in a change of 4.1% among films, against a bar of 3.5% and 19% for predicting no change", "least_change_taken_as_resolved": "7%"}, "dielectric constant κ": {"bar": "missed, with an error in a change of 37% (45% among films), against a bar of 15% and 90% for predicting no change", "least_change_taken_as_resolved": "57%"}, "Tauc gap": {"bar": "missed, with an error in a change of 23%, against a bar of 9% and 39% for predicting no change", "least_change_taken_as_resolved": "26%"}, "mean bond length": {"bar": "missed, with an error in a change of 2.7% among films, against a bar of 2% and 22% for predicting no change", "least_change_taken_as_resolved": "4%"}, "mean coordination number": {"bar": "missed, with an error in a change of 13% (15% among films), against a bar of 10% and 69% for predicting no change", "least_change_taken_as_resolved": "17%"}}}, "atoms_in_the_cell": {"O": 73, "Si": 4, "Ta": 26}, "density_g_per_cm3": 6.984, "youngs_modulus_gpa": 107.262, "mean_coordination": 5.333, "mean_bond_length_angstrom": 1.919, "formation_energy_ev_per_atom": -3.015, "bulk_modulus_gpa": 67.401, "shear_modulus_gpa": 43.434, "failures": [], "structure_from_the_learned_potential": {"cubic_cell_side_angstrom": 11.37, "positions_angstrom": {"O": [[1.585, 10.571, 7.52], [10.446, 3.638, 6.534], [1.748, 8.937, 2.938], [7.655, 4.621, 7.541], [3.837, 4.947, 3.864], [2.034, 3.342, 2.445], [11.151, 4.482, 0.433], [6.442, 8.903, 2.209], [10.67, 6.679, 10.315], [0.017, 1.177, 6.874], [7.702, 2.292, 8.751], [10.943, 9.768, 10.982], [6.347, 5.797, 5.14], [5.978, 9.879, 10.651], [9.468, 2.687, 2.034], [4.656, 4.838, 0.697], [3.406, 0.437, 9.701], [5.584, 3.94, 9.621], [6.018, 2.386, 4.589], [8.696, 7.749, 1.215], [2.032, 7.397, 8.332], [5.99, 11.214, 5.689], [4.138, 8.39, 3.734], [11.304, 3.93, 3.923], [3.537, 9.014, 9.918], [6.754, 11.162, 8.34], [4.863, 11.164, 3.337], [1.852, 5.529, 5.659], [0.616, 3.051, 9.537], [9.31, 5.458, 2.54], [0.668, 0.446, 9.68], [10.673, 9.319, 7.894], [10.894, 1.239, 4.242], [8.3, 0.468, 4.404], [8.025, 9.52, 6.697], [4.302, 6.244, 9.465], [9.939, 1.229, 0.053], [3.083, 2.947, 11.323], [1.914, 8.462, 6.002], [6.976, 4.346, 2.817], [10.899, 7.262, 5.812], [4.315, 0.712, 0.715], [5.95, 8.303, 8.453], [2.857, 10.672, 5.157], [1.877, 2.976, 5.238], [5.666, 7.445, 0.136], [7.098, 1.239, 2.093], [8.13, 7.575, 3.774], [3.9, 9.634, 1.301], [4.049, 9.564, 7.249], [7.311, 6.086, 9.867], [7.737, 3.444, 11.283], [6.019, 8.469, 5.625], [9.534, 4.477, 9.17], [0.056, 5.663, 7.959], [1.261, 6.106, 3.039], [0.223, 7.686, 1.255], [9.384, 0.235, 8.652], [3.182, 3.214, 8.918], [3.007, 7.169, 1.48], [5.519, 6.491, 2.858], [1.532, 1.21, 0.419], [1.976, 5.252, 10.204], [8.834, 9.886, 2.65], [8.964, 7.008, 7.417], [4.094, 6.909, 6.627], [10.279, 9.812, 5.12], [8.966, 5.205, 5.29], [8.591, 8.584, 10.171], [11.007, 11.113, 2.139], [4.591, 2.699, 2.434], [2.349, 0.423, 2.728], [7.601, 0.676, 10.694]], "Si": [[2.581, 9.845, 6.511], [7.872, 0.719, 9.076], [7.98, 8.544, 2.449], [1.554, 7.5, 2.183]], "Ta": [[11.314, 0.103, 0.374], [7.856, 5.697, 3.961], [3.875, 4.518, 10.233], [10.162, 8.053, 0.006], [6.397, 0.821, 3.957], [6.169, 9.957, 6.966], [7.455, 4.109, 9.379], [3.217, 10.211, 3.367], [10.514, 4.17, 2.17], [9.634, 8.577, 6.58], [1.131, 6.837, 6.692], [9.441, 5.137, 7.276], [0.175, 4.868, 9.89], [3.844, 7.776, 8.509], [6.88, 7.886, 10.07], [4.808, 7.894, 1.718], [4.995, 7.119, 5.02], [5.151, 4.491, 2.467], [4.313, 10.497, 10.931], [1.973, 4.526, 3.937], [11.211, 11.202, 8.137], [0.104, 2.504, 5.483], [8.164, 1.845, 0.715], [9.853, 11.033, 3.808], [2.217, 1.916, 9.899], [3.097, 1.795, 1.669]]}}, "structure_relaxed_by_dft": {"cubic_cell_side_angstrom": 11.248, "positions_angstrom": {"O": [[1.571, 10.323, 7.474], [10.267, 3.427, 6.614], [1.715, 8.707, 2.928], [7.517, 4.557, 7.432], [3.862, 5.212, 4.067], [1.29, 3.162, 2.289], [10.941, 4.367, 0.322], [6.353, 8.83, 2.248], [10.541, 6.625, 10.102], [0.013, 1.006, 6.733], [7.593, 2.262, 8.656], [10.875, 9.614, 10.771], [6.404, 5.709, 4.992], [5.956, 9.812, 10.641], [9.476, 2.597, 2.081], [4.703, 4.496, 0.994], [3.484, 0.51, 9.635], [5.563, 3.945, 9.708], [5.696, 2.682, 4.031], [8.531, 7.619, 1.165], [2.016, 7.327, 8.199], [5.868, 0.085, 5.678], [4.116, 8.233, 3.683], [11.233, 3.973, 4.135], [3.531, 8.996, 9.874], [6.639, 11.024, 8.297], [4.805, 11.078, 3.313], [1.826, 5.357, 5.544], [0.663, 3.037, 9.246], [9.54, 5.417, 2.584], [0.696, 0.449, 9.532], [10.51, 9.12, 7.698], [10.729, 1.289, 4.182], [8.097, 0.513, 4.298], [7.932, 9.526, 6.515], [4.251, 6.217, 9.539], [9.839, 1.29, 11.203], [2.864, 2.987, 0.052], [2.022, 8.287, 5.833], [7.12, 4.311, 2.717], [10.819, 7.176, 5.601], [4.218, 0.873, 0.874], [5.902, 8.266, 8.369], [2.835, 10.571, 5.096], [1.976, 2.785, 5.171], [5.675, 7.32, 0.153], [6.93, 1.274, 2.068], [8.182, 7.59, 3.761], [3.847, 9.561, 1.346], [4.029, 9.465, 7.185], [7.309, 6.067, 9.71], [7.75, 3.484, 11.193], [5.911, 8.432, 5.53], [9.428, 4.418, 9.074], [0.034, 5.601, 7.8], [1.332, 5.828, 2.868], [0.213, 7.53, 1.221], [9.264, 0.174, 8.594], [3.263, 3.257, 8.937], [3.004, 7.055, 1.365], [5.583, 6.341, 2.767], [1.519, 1.119, 0.367], [1.952, 5.224, 10.17], [8.716, 9.879, 2.445], [8.807, 6.924, 7.188], [4.187, 6.75, 6.688], [10.179, 9.735, 4.921], [8.955, 5.031, 5.2], [8.543, 8.598, 10.02], [10.881, 11.029, 2.054], [3.573, 3.117, 2.927], [2.205, 0.32, 2.706], [7.503, 0.699, 10.642]], "Si": [[2.579, 9.692, 6.423], [7.767, 0.697, 9.021], [7.907, 8.496, 2.406], [1.552, 7.279, 2.114]], "Ta": [[11.156, 0.09, 0.266], [8.02, 5.651, 3.781], [3.869, 4.488, 10.343], [10.043, 7.941, 11.227], [6.211, 0.926, 3.885], [6.075, 9.907, 6.837], [7.407, 4.079, 9.295], [3.13, 9.998, 3.315], [10.685, 3.991, 2.153], [9.474, 8.462, 6.331], [1.125, 6.72, 6.529], [9.316, 5.034, 7.155], [0.179, 4.824, 9.743], [3.818, 7.687, 8.478], [6.853, 7.846, 9.963], [4.793, 7.755, 1.721], [4.97, 6.925, 5.006], [5.208, 4.353, 2.813], [4.298, 10.456, 10.882], [2.09, 4.274, 3.887], [11.068, 10.981, 8.034], [0.125, 2.483, 5.453], [8.113, 1.89, 0.755], [9.697, 10.997, 3.681], [2.197, 1.934, 9.781], [2.841, 1.798, 1.723]]}}, "run_times": ["melt and quench on the learned potential PET-MAD-S 1.6 (with VASP's single points, to correct its pressure), 5 runs (103 atoms): 3,853 to 8,124 s each on 4 vCPUs (AMD EPYC, Intel Xeon).", "r²SCAN+rVV10 relaxation in VASP, 6 runs (100 to 103 atoms): 278 to 2,925 s each on 16 vCPUs (AMD EPYC, Intel Xeon).", "r²SCAN response to a field in VASP, 4 runs (103 atoms): 1,064 to 2,013 s each on 16 vCPUs (AMD EPYC, Intel Xeon).", "r²SCAN response to a field in VASP (again, by damped steps, as the Born charges had missed their sum rule) (103 atoms): 3,496 s on 16 vCPUs (Intel Xeon).", "r²SCAN+rVV10 force constants in VASP, 4 runs (103 atoms): 669 to 1,070 s each on 16 vCPUs (AMD EPYC).", "r²SCAN+rVV10 elastic constants in VASP, 6 runs (100 to 103 atoms): 776 to 1,326 s each on 16 vCPUs (AMD EPYC, Intel Xeon).", "HSE06 levels in VASP, 4 runs (103 atoms): 207 to 348 s each on 16 vCPUs (AMD EPYC, Intel Xeon).", "r²SCAN optical spectrum in VASP, 4 runs (103 atoms): 545 to 918 s each on 16 vCPUs (AMD EPYC, Intel Xeon).", "melt and quench on the learned potential PET-MAD-S 1.6 (100 atoms): 5,148 s on 4 vCPUs (Intel Xeon)."]}